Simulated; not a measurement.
{"formula": "Zr4Al11Ge", "space_group": "Pmmm", "property": "relaxed structure and formation energy", "method": {"name": "r²SCAN", "program": "dft", "known_error": "On alloys and other crystals with few anions or none in our tests, it missed measured formation enthalpies by 0.05 eV per atom and volumes by 1.5% on average. Its competing phases and elements may have used any of our builds. Put on one zero, their energies agreed within 0.13 meV per atom in nine of ten, but about one magnetic run in fifty ended in another state."}, "notes": ["A learned potential took the relaxation's first steps, and DFT finished it. No distortion of lower symmetry was looked for, except any that an order of spins or orbitals brings, so the crystal may be unstable against one.", "The hull is built from a list of measured and predicted phases of these elements, in the same method. Most of those were relaxed by a learned potential and then loosely by DFT, which in a few left the potential's cell as it was.", "In our tests the cohesive energies of 22 transition metals missed by 0.4 eV per atom on average, and a compound carries its elements' errors in proportion.", "The states at the Fermi level are averaged over about 0.1 eV.", "A label such as Zr1 counts that element's sites, in the structure's order.", "The formation energy is relative to ω-Zr (lower in r²SCAN than its usual form), fcc Al and diamond Ge.", "Our list of phases has no other structure of this formula, so none was compared."], "values": {"formation_energy_eV_per_atom": -0.499, "energy_above_hull_meV_per_atom": 22, "cohesive_energy_eV_per_atom": 4.63, "band_gap_eV": 0.0, "states_at_fermi_level_per_eV_per_atom": 0.29, "unenhanced_sommerfeld_coefficient_mJ_per_K2_per_mol_of_atoms": 0.69, "density_g_per_cm3": 4.44, "volume_Å3_per_atom": 17.18, "magnetic_order": "none", "dimensions_of_bonding": 3, "is_polar": false, "nearest_neighbours_Å": {"Al–Al": 2.83, "Al–Ge": 2.83, "Zr–Al": 2.83, "Zr–Ge": 2.83}, "neighbours": {"Zr1": "12 Al at 2.83 to 2.99 Å [cuboctahedron]", "Zr2": "2 Ge at 2.83 Å and 10 Al (6 at 2.84, 2 at 3.05 and 2 at 3.06 Å) [cuboctahedron]", "Al1, Al3, Al5 and Al6": "8 Al at 2.83 to 2.94 Å and 4 Zr at 2.87 to 3.06 Å [cuboctahedron]", "Al2": "4 Ge at 2.83 Å, 4 Zr at 2.84 Å and 4 Al at 3.04 Å [cuboctahedron]", "Al4": "6 Al (2 at 2.84, 2 at 2.85 and 2 at 3.04 Å), 4 Zr at 2.84 Å and 2 Ge at 3.05 Å [cuboctahedron]", "Al7": "4 Zr at 2.83 Å and 8 Al (2 at 2.91, 4 at 2.93 and 2 at 2.94 Å) [cuboctahedron]", "Ge": "8 Al (4 at 2.83 and 4 at 3.05 Å) and 4 Zr at 2.83 Å [cuboctahedron]"}, "shortest_distances_of_other_pairs_Å": {"Zr–Zr": 3.98, "Ge–Ge": 3.98}, "lowest_mixture_of_other_formulas": [{"formula": "ZrAl3", "space_group": "I4/mmm", "share_of_atoms": 0.909, "formation_energy_eV_per_atom": -0.525, "structure_is_from": "the Materials Project"}, {"formula": "Zr4AlGe7", "space_group": "I-4m2", "share_of_atoms": 0.068, "formation_energy_eV_per_atom": -0.638, "structure_is_by_analogy": true}, {"formula": "Ge", "share_of_atoms": 0.023}], "energy_above_that_mixture_meV_per_atom": 22}, "structure": {"cell": {"a": 3.976, "b": 4.016, "c": 17.219}, "sites": [["Zr", "2q", 0, 0, 0.1198], ["Zr", "2t", 0.5, 0.5, 0.3831], ["Al", "1b", 0.5, 0, 0], ["Al", "1d", 0.5, 0, 0.5], ["Al", "1e", 0, 0.5, 0], ["Al", "2q", 0, 0, 0.3664], ["Al", "2r", 0, 0.5, 0.2488], ["Al", "2s", 0.5, 0, 0.2488], ["Al", "2t", 0.5, 0.5, 0.1238], ["Ge", "1g", 0, 0.5, 0.5]], "relaxed_in": "r²SCAN", "before_relaxation": {"source": "a calculated one, made by putting other elements into a structure from the Materials Project or the Crystallography Open Database and relaxing it with the learned potential PET-OMat", "space_group": "Pmmm", "cell": {"a": 3.998, "b": 4.031, "c": 17.302}, "sites": [["Zr", "2q", 0, 0, 0.1194], ["Zr", "2t", 0.5, 0.5, 0.3826], ["Al", "1b", 0.5, 0, 0], ["Al", "1d", 0.5, 0, 0.5], ["Al", "1e", 0, 0.5, 0], ["Al", "2q", 0, 0, 0.3675], ["Al", "2r", 0, 0.5, 0.249], ["Al", "2s", 0.5, 0, 0.2493], ["Al", "2t", 0.5, 0.5, 0.1241], ["Ge", "1g", 0, 0.5, 0.5]]}}, "notes_on_the_results": {"notes": ["No moments survive from a start with parallel spins."]}, "run_times": {"relaxation_and_ground_state": ["The learned potential PET-MAD, first guess at the structure, which DFT may not use (16 atoms): 13 s on 4 vCPUs (AMD EPYC).", "r²SCAN single point, 2 runs (16 atoms): 12 s (140 k-points, light settings) and 13 s (32 k-points, spin-polarised) on 4 vCPUs (AMD EPYC).", "r²SCAN single point, 2 runs (16 atoms): 9 s (324 k-points) and 9 s (140 k-points, spin-polarised, light settings) on 16 vCPUs (AMD EPYC).", "r²SCAN relaxation (16 atoms, 160 k-points, 6 steps): 12 s on 16 vCPUs (AMD EPYC).", "r²SCAN single point with band energies (16 atoms, 180 k-points, bands at 184 k-points): 7 s on 16 vCPUs (AMD EPYC).", "Together these used 12 vCPU-minutes."]}}